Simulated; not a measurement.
{"formula": "CdZn2PBr3", "space_group": "Pm", "property": "effective masses", "method": {"name": "r²SCAN+rVV10 without spin–orbit coupling or phonons, as the bare bands' conductivity masses, averaged over each edge's carriers at 300 K", "program": "The DFT code and BoltzTraP2 26.3.1", "known_error": "In our tests against HSE06 with spin–orbit coupling, r²SCAN's mean masses were 8% off for the electrons of 12 semiconductors and 13% off for the holes of nine, which were mostly too light."}, "notes": ["A carrier's mass is the harmonic mean over directions.", "The distance to the next band is the least at one k-point, among the states within 0.1 eV of the edge.", "The remaining notes are on the crystal's structure and ground state.", "The gap in r²SCAN+rVV10 is typically 20 to 30% too narrow, by our tests."], "structure": {"cell": {"a": 6.806, "b": 4.045, "c": 6.862, "beta": 90.08}, "sites": [["Cd", "1a", 0, 0, 0], ["Zn", "1a", 0.4774, 0, 0.7283], ["Zn", "1b", 0.4468, 0.5, 0.1641], ["P", "1a", 0.3593, 0, 0.0375], ["Br", "1a", 0.8251, 0, 0.6577], ["Br", "1b", 0.3486, 0.5, 0.5333], ["Br", "1b", 0.8245, 0.5, 0.2015]], "relaxed_in": "r²SCAN+rVV10", "starting_structure": "a calculated one, made by putting other elements into a structure from the Materials Project or the Crystallography Open Database and relaxing it with the learned potential PET-OMat"}, "values": {"electron_mass_mₑ": 0.26, "electron_masses_by_direction_mₑ": {"at 11° from [101]": 0.24, "along b": 0.27, "at 11° from [10−1]": 0.28}, "electron_density_of_states_mass_mₑ": 0.25, "effective_density_of_conduction_states_at_300_K_per_cm3": 3.2e+18, "conduction_bottom_at": "Γ", "distance_to_the_next_conduction_band_eV": 0.85, "hole_mass_mₑ": 0.51, "hole_masses_by_direction_mₑ": {"along b": 0.19, "at 5° from c": 2.9, "at 5° from the normal to the bc plane": 3.5}, "hole_density_of_states_mass_mₑ": 1.1, "effective_density_of_valence_states_at_300_K_per_cm3": 3e+19, "valence_top_at": "Γ", "distance_to_the_next_valence_band_eV": 0.25}, "ground_state": {"method": "r²SCAN+rVV10", "program": "dft", "energy_above_hull_meV_per_atom": 24, "magnetic_order": "none"}, "run_times": {"this_property": ["r²SCAN+rVV10 single point with band energies (7 atoms, 48 k-points, bands at 80 k-points): 13 s on 4 vCPUs (AMD EPYC).", "r²SCAN+rVV10 single point with band energies, 5 runs (7 atoms, 48 k-points): from 10 s (bands at 110 k-points) to 20 s (bands at 253 k-points) on 16 vCPUs (Intel Xeon), summing to 75 s.", "BoltzTraP2, band interpolation and Boltzmann transport (7 atoms, 3 bands, 586 irreducible k-points): 23 s on 4 vCPUs (AMD EPYC).", "Together these used 22 vCPU-minutes."]}}